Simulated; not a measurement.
{"formula": "In3Te", "space_group": "R-3m", "property": "Bader charges", "method": {"name": "r²SCAN+rVV10, with Bader's analysis of the density", "program": "our DFT code", "known_error": "In our tests on over 100 crystals, our DFT code's and VASP's mean charges of an element differed by 0.01 e in the median, and by about 0.3 e at most, in perchlorates, where our DFT code's match a calculation with all the electrons."}, "notes": ["Sites are numbered by element in the order of the structure's list, and are given only where an element's atoms differ by 0.05 e or more.", "A Bader charge is not an oxidation state: in a salt it's usually smaller, and in an alloy it also counts how the atoms share the space.", "Our own script averages the atoms' charges, and gives any maximum of the density on a bond between two like atoms of a non-metal or metalloid to those atoms.", "Electrons between the atoms, as in an electride, count as an atom's unless the density has a maximum there.", "The values leave out spin–orbit coupling."], "values": {"mean_charges_e": {"In": 0.23, "Te": -0.7}, "charges_of_unlike_sites_e": {"In1": 0.01, "In2": 0.35}, "mean_basin_volumes_Å3": {"In": 26.7, "Te": 35.1}}, "structure": {"cell": {"a": 4.147, "c": 23.181}, "sites": [["In", "3a", 0, 0, 0], ["In", "6c", 0, 0, 0.2498], ["Te", "3b", 0, 0, 0.5]], "relaxed_in": "r²SCAN+rVV10", "starting_structure": "a calculated one from the Alexandria database"}, "ground_state": {"method": "r²SCAN+rVV10", "program": "our DFT code", "energy_above_hull_meV_per_atom": 48, "magnetic_order": "none"}, "run_times": {"this_property": ["Our DFT code, r²SCAN+rVV10 single point with Bader charges (4 atoms, 2,048 k-points): 24 s on 4 vCPUs (AMD EPYC)."]}}